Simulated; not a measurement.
{"formula": "Cu2HgSnTe3S", "space_group": "Cm", "property": "Seebeck coefficient against doping and temperature", "of": {"carriers": "electrons"}, "method": {"name": "Boltzmann equation at a constant relaxation time, on HSE06's bands with spin–orbit coupling, as our own script fitted them to its levels and r²SCAN's", "program": "The DFT code and BoltzTraP2 26.3.1", "known_error": "In our tests on five undoped semimetals at 300 K, it had the wrong sign in two, and missed the measured coefficients by 8 to 79 μV/K, while it gave another, Fe₂VAl, a false gap of about 1 eV. In later tests with the DFT code on ScAs and WSi₂, whose bands overlap by over 1 eV, it had the right signs, and missed their small coefficients by up to 7 μV/K. Our only test on a doped crystal whose bands overlap by over 0.1 eV in r²SCAN was Cu₃SbSe₄, which is really a semiconductor, and there it missed measured coefficients by up to 370 μV/K."}, "notes": ["BoltzTraP2 interpolated the bands from 399 k-points that symmetry leaves distinct, and misses further points near the edges by about 2 meV.", "The undoped values hang on the gap, and the coefficient above all on the assumption that electrons and holes have the same relaxation time. At 300 K they hold only for a perfect crystal, since a real one's defects can outnumber so few carriers.", "Each mass is that of one parabolic band with as many electrons and the same conductivity or Seebeck coefficient. Those are of the electrons alone, and count the undoped crystal's own among them.", "The values without an axis are for grains of all orientations side by side. In so low a symmetry the axes are the conductivity's principal ones, which are found anew at each doping and temperature.", "While one sign of carrier conducts, the coefficient depends on how the relaxation time changes with energy, and not on its length. The second set of values has scattering in proportion to the density of states, which in doped crystals missed measurements by more, nearly always falling short, and sometimes had the wrong sign.", "Doping only moves the Fermi level in the static crystal's bands, which is crude at 10²¹ per cm³. Phonon drag and polarons are left out, and whether the crystal can be so doped or so heated isn't calculated.", "The remaining notes are on the crystal's structure and ground state.", "r²SCAN+rVV10 puts Cu's and Ag's filled d levels too high, so such a compound's gap is typically 0.6 to 1.1 eV too narrow, and can close."], "caution": "Some of these results are doubtful; see the notes after them.", "values": {"net_doping_per_cm3": [1e+18, 1e+19, 1e+20, 1e+21], "seebeck_coefficient_microvolt_per_K": {"300 K": [-278, -120, -38, null], "600 K": [-230, -200, -78, null], "900 K": [-133, -204, -116, null]}, "seebeck_coefficient_with_scattering_by_density_of_states_microvolt_per_K": {"300 K": [-217, -68, -10, null], "600 K": [-244, -132, -23, null], "900 K": [-191, -160, -41, null]}, "seebeck_coefficient_by_axis_microvolt_per_K": {"best conducting": {"300 K": [-279, -121, -39, null], "600 K": [-228, -201, -78, null], "900 K": [-126, -207, -116, null]}, "second": {"300 K": [-275, -118, -38, null], "600 K": [-251, -198, -78, null], "900 K": [-119, -210, -117, null]}, "third": {"300 K": [-279, -120, -39, null], "600 K": [-212, -199, -78, null], "900 K": [-155, -194, -115, null]}}, "conductivity_over_relaxation_time_1e18_per_ohm_m_s": {"300 K": [0.15, 1.5, 12, null], "600 K": [0.27, 1.4, 12, null], "900 K": [0.97, 1.7, 11, null]}, "conductivity_over_relaxation_time_by_axis_1e18_per_ohm_m_s": {"best conducting": {"300 K": [0.17, 1.7, 14, null], "600 K": [0.31, 1.6, 14, null], "900 K": [1.1, 1.9, 13, null]}, "second": {"300 K": [0.15, 1.4, 11, null], "600 K": [0.25, 1.3, 11, null], "900 K": [0.92, 1.6, 10, null]}, "third": {"300 K": [0.14, 1.3, 11, null], "600 K": [0.25, 1.3, 11, null], "900 K": [0.89, 1.5, 10, null]}}, "undoped_seebeck_coefficient_microvolt_per_K": {"300 K": -186, "600 K": -142, "900 K": -113}, "undoped_seebeck_coefficient_with_scattering_by_density_of_states_microvolt_per_K": {"300 K": -382, "600 K": -248, "900 K": -192}, "undoped_seebeck_coefficient_by_axis_microvolt_per_K": {"best conducting": {"300 K": -61, "600 K": -107, "900 K": -102}, "second": {"300 K": -263, "600 K": -146, "900 K": -103}, "third": {"300 K": -279, "600 K": -182, "900 K": -138}}, "undoped_conductivity_over_relaxation_time_1e18_per_ohm_m_s": {"300 K": 0.0057, "600 K": 0.21, "900 K": 0.93}, "undoped_conductivity_over_relaxation_time_by_axis_1e18_per_ohm_m_s": {"best conducting": {"300 K": 0.0069, "600 K": 0.24, "900 K": 1.1}, "second": {"300 K": 0.0051, "600 K": 0.19, "900 K": 0.88}, "third": {"300 K": 0.005, "600 K": 0.19, "900 K": 0.84}}, "undoped_carriers_of_each_sign_per_cm3": {"300 K": 2.5e+16, "600 K": 1.1e+18, "900 K": 5.3e+18}, "fermi_level_above_the_conduction_band_bottom_eV": {"300 K": [-0.01, 0.08, 0.32, null], "600 K": [-0.06, 0.05, 0.3, null], "900 K": [-0.05, 0.01, 0.28, null]}, "conductivity_mass_in_electron_masses": {"300 K": [0.19, 0.19, 0.23, null], "600 K": [0.2, 0.2, 0.24, null], "900 K": [0.21, 0.22, 0.25, null]}, "seebeck_mass_in_electron_masses": {"300 K": [0.18, 0.21, 0.28, null], "600 K": [0.22, 0.23, 0.29, null], "900 K": [0.25, 0.25, 0.31, null]}, "highest_power_factor_over_relaxation_time_1e10_W_per_m_K2_s": {"300 K": 2.2, "600 K": 7.8, "900 K": 16}, "doping_at_that_power_factor_per_cm3": {"300 K": 2e+19, "600 K": 3e+20, "900 K": 2e+20}, "seebeck_coefficient_at_that_power_factor_microvolt_per_K": {"300 K": -91, "600 K": -55, "900 K": -83}, "with_a_coefficient_of_at_least_100_microvolt_per_K": {"highest_power_factor_over_relaxation_time_1e10_W_per_m_K2_s": {"300 K": 2.2, "600 K": 7.2, "900 K": 15}, "doping_at_that_power_factor_per_cm3": {"300 K": 1e+19, "600 K": 5e+19, "900 K": 1e+20}, "seebeck_coefficient_at_that_power_factor_microvolt_per_K": {"300 K": -101, "600 K": -102, "900 K": -100}}, "gap_of_these_bands_eV": 0.25}, "structure": {"cell": {"a": 8.547, "b": 8.579, "c": 7.306, "beta": 125.2}, "sites": [["Cu", "4b", 0, 0.2237, 0], ["Hg", "2a", 0.4779, 0, 0.4662], ["Sn", "2a", 0.0054, 0, 0.4664], ["Te", "2a", 0.6053, 0, 0.1852], ["Te", "4b", 0.1349, 0.2475, 0.765], ["S", "2a", 0.1013, 0, 0.203]], "relaxed_in": "r²SCAN+rVV10", "starting_structure": "a calculated one from the Open Quantum Materials Database"}, "ground_state": {"method": "r²SCAN+rVV10", "program": "dft", "energy_above_hull_meV_per_atom": 35, "magnetic_order": "none"}, "notes_on_the_results": {"notes": ["The bands are r²SCAN's, corrected by a fit to HSE06's own levels at 50 k-points. Near the edges the fit misses a point that is left out of it by about 13 meV, on average.", "The bands have a gap of 0.25 eV, against an overlap of 0.22 eV in r²SCAN with spin–orbit coupling. HSE06 was made self-consistent on a thin k-mesh, which can widen a narrow gap by about 0.05 eV.", "Within 0.3 eV of their bottom, the conduction bands have minima at the zone-boundary point k = (1, 0, −0.5) (one valley) and at Γ (one valley, 0.09 eV higher). Here k is in the reciprocal axes of the conventional cell. Near the valence band's top the fit misses one of HSE06's own levels by 30 meV. Valleys with a barrier of under 15 meV between them count as one.", "If the real crystal has a gap, even HSE06 may leave it too narrow or closed, since the structure was relaxed without one, which can move the bonds that set it.", "The undoped crystal's own electrons and holes change the coefficient by 10 μV/K or more up to 10¹⁸ per cm³ at 600 K and up to 10¹⁹ at 900 K, and the second set's often at heavier doping and lower temperature too. Those values hang on the gap, and on giving electrons and holes the same relaxation time.", "A null Seebeck coefficient at one doping is where the Fermi level would lie over 0.5 eV beyond the gap, which wasn't calculated.", "The highest power factor is sought among the dopings of 10¹⁷ to 10²¹ per cm³ that give the coefficient the carriers' own sign, and leave the Fermi level within 0.5 eV of the gap. At 300, 600 and 900 K its coefficient is under 100 μV/K in size, so the carriers' own conduction of heat would leave a poor thermoelectric."]}, "run_times": {"this_property": ["r²SCAN single point (8 atoms, 45 k-points): 17 s on 4 vCPUs (Intel Xeon Platinum 8488C).", "r²SCAN single point (8 atoms, 448 k-points): 16 s on 16 vCPUs (AMD EPYC).", "r²SCAN single point with band energies (8 atoms, 200 k-points, bands at 305 k-points): 33 s on 16 vCPUs (AMD EPYC).", "r²SCAN single point with band energies, 2 runs (8 atoms, 200 k-points): 30 s (bands at 15 k-points) and 31 s (bands at 14 k-points) on 4 vCPUs (AMD EPYC).", "r²SCAN+SOC single point with band energies, 11 runs (8 atoms, 245 k-points): from 37 s (bands at 8 k-points) to 81 s (bands at 87 k-points) on 16 vCPUs (AMD EPYC), summing to 12 min.", "Gaussian-process model of a hybrid's correction to the bands, 4 runs: 2 to 3 s each on 4 vCPUs (AMD EPYC), summing to 9 s.", "HSE06+SOC single point with band energies, 3 runs (8 atoms, 16 k-points, light settings): from 3.6 min (bands at 12 k-points) to 4.2 min (bands at 18 k-points) on 16 vCPUs (AMD EPYC), summing to 12 min.", "BoltzTraP2, band interpolation and Boltzmann transport (8 atoms, 8 bands, 399 irreducible k-points): 20 s on 4 vCPUs (AMD EPYC).", "BoltzTraP2, band interpolation and search for valleys (8 atoms, 8 bands, 399 irreducible k-points): 18 s on 4 vCPUs (AMD EPYC).", "Together these used 6.6 vCPU-hours."]}}